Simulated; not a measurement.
{"formula": "CdZnSe2", "space_group": "R3m", "property": "point defect", "of": {"defect": "Cd vacancy"}, "method": {"name": "HSE06 supercell at one k-point, with the atoms held where r²SCAN+rVV10 left them after a search in PBEsol, and corrected for its size", "program": "VASP 6.6.1, with our DFT code for the band gap and the permittivities, and pydefect 0.10.1 for the correction", "known_error": "This sort of defect wasn't checked systematically, but donors' levels deeper than 0.1 eV were 0.3 eV from measured ones on average, and anion vacancies' 0.5 eV; it binds localised holes less deeply than our study in r²SCAN, by up to 2 eV in the widest gaps."}, "notes": ["Charges from +4 to −2 were calculated, in a supercell of 48 atoms whose images lie 11.0 Å apart. There, at one mean-value k-point, away from Γ, VASP relaxed 35 defect structures with PBEsol, and then, with r²SCAN+rVV10, the best at each charge that the defect held. A relaxation stops, often at its first step in the second functional, once it is predicted to gain under 4 meV more in the first or 8 meV in the second, and that gain is counted. One that runs out of steps may have up to 50 meV left. The size correction (after Kumagai and Oba) uses a static permittivity of 9.6 to 10.0 by axis.", "The remaining notes are on the crystal's structure and ground state.", "The gap in r²SCAN+rVV10 is typically 20 to 30% too narrow, by our tests."], "caution": "Some of these results are doubtful; see the notes after them.", "values": {"host_band_gap_eV": 1.73, "stable_charges": [2, 0, -1, -2], "further_charges_may_be_stable": true, "transition_levels": [{"charges": "+2/0", "above_valence_band_eV": 0.29, "below_conduction_band_eV": 1.43}, {"charges": "0/-1", "above_valence_band_eV": 0.51, "below_conduction_band_eV": 1.21}, {"charges": "-1/-2", "above_valence_band_eV": 0.76, "below_conduction_band_eV": 0.97}]}, "structure": {"cell": {"a": 4.135, "c": 20.51}, "sites": [["Cd", "3a", 0, 0, 0], ["Zn", "3a", 0, 0, 0.4974], ["Se", "3a", 0, 0, 0.1282], ["Se", "3a", 0, 0, 0.6161]], "relaxed_in": "r²SCAN+rVV10", "starting_structure": "a calculated one from the Materials Project"}, "ground_state": {"method": "r²SCAN+rVV10", "program": "our DFT code", "energy_above_hull_meV_per_atom": 27, "magnetic_order": "none"}, "notes_on_the_results": {"notes": ["VASP then ran HSE06 on five of the defect's structures and on the perfect cell, with the atoms held. Those are the states that were stable in r²SCAN or might become so, and the hybrid hasn't tested any other charge. The valence-band top is the perfect cell's highest level, moved by r²SCAN's step from its k-point to the true top, and the gap of 1.7 eV is HSE06's by our DFT code.", "As the Fermi level rises through the gap, the defect's charge goes from +2 to 0, then −1, then −2. (+2/0) lies 0.29 eV above the valence-band top and 1.43 eV below the conduction-band bottom. It takes more than one electron at once, and there the charge +1 lies at most 0.29 eV higher (which is what a free hole adds to the charge of 0), so the size of any negative U isn't known. (0/−1) lies 0.51 eV above the valence-band top and 1.21 eV below the conduction-band bottom. (−1/−2) lies 0.76 eV above the valence-band top and 0.97 eV below the conduction-band bottom.", "Counting from the valence-band top, the study from r²SCAN+rVV10's energies, in the same gap, has (+2/−1) unsettled at 0.13 eV; (−1/−2) at 0.91 eV. That study's energy at a charge of −1 isn't plain r²SCAN's, whose self-interaction tends to spread a carrier. The trapped hole's energy is taken from its orbital, as calculated in the same structure without that carrier.", "At a charge of −2, its 4 nearest Se (at first 2.60 to 2.63 Å away) move by 0.2 to 0.4 Å inwards. At a charge of −1, with one unpaired electron and 53% of the atoms' spin on one Se, its 4 nearest Se (at first 2.60 to 2.63 Å away) move by 0.1 to 0.4 Å inwards. At a charge of 0, one Se atom nearby moves 1.0 Å towards the site, and then has 1 Se at 2.46 Å, 1 Zn at 2.53 Å and 1 Cd at 2.69 Å, while one other Se atom moves 0.7 Å towards the site. At a charge of +2, one Se atom nearby moves 3.1 Å, into the empty site, and then has 3 Se at 2.49 to 2.75 Å.", "At a charge of −1 a carrier has a wide orbital, which in so small a cell gains up to 0.11 eV too much by exchange with itself, so it may be bound that much less. With self-interaction taken out, the study in r²SCAN traps a hole 0.91 eV from the valence-band top, at a charge of −1. Methods can differ by half an eV or more on such a carrier, even on one structure.", "At a charge of 0 or above, the vacancy's holes can bond the anions around it in many ways. So further starting structures brought those anions together, or moved one towards the empty site. The most promising new structures, if any, were also relaxed in r²SCAN+rVV10, and count where it finds them clearly lower. A still lower one isn't ruled out. That near the valence-band top, and at so high a charge, (+2/0) may not lie in the gap at all, given the error of the correction for the cell's size.", "At a charge of +2 it has in effect become Se on Cd's site beside a vacancy of Se. No barrier to that change was calculated, so a plain vacancy may persist, with other levels. Only the nearest neighbours are listed, so longer bonds may be left out.", "The remaining notes are on the crystal's structure and ground state.", "Another structure of this formula, one built by analogy in space group I-42d, lies 23 meV per atom below the crystal."]}, "run_times": {"this_property": ["Our DFT code, r²SCAN single point, 2 runs (4 atoms): 5 s (108 k-points) and 7 s (392 k-points) on 4 vCPUs (AMD EPYC).", "Our DFT code, r²SCAN single point with band energies, 2 runs (4 atoms, 108 k-points): 4 s (bands at 3 k-points) and 7 s (bands at 68 k-points) on 4 vCPUs (AMD EPYC).", "Our DFT code, HSE06 single point (4 atoms, 196 k-points): 29 s on 16 vCPUs (Intel Xeon).", "Our DFT code, r²SCAN single point with band energies (4 atoms, 196 k-points, bands at 4 k-points): 8 s on 4 vCPUs (Intel Xeon).", "Our DFT code, r²SCAN DFPT Γ-point phonons, permittivity and Born charges with their ground state (4 atoms, 256 k-points, 864-point k-mesh for the density and further k-points of its own for the field's response): 17 s on 16 vCPUs (AMD EPYC).", "pydefect, finite-size charge corrections, 45 runs: 1 to 5 s each on 4 vCPUs, summing to 1.7 min.", "Its runs, timed or not, include those on the perfect crystal, and the semilocal search for the defect's structures."]}}